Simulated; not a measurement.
{"formula": "NbNiTe5", "space_group": "Cmcm", "property": "vacancy", "of": {"defect": "Te vacancy", "site": ["Te", "8f", 0, 0.3957, 0.0743], "charge": 0}, "method": {"name": "r²SCAN+rVV10 supercell, relaxed in a fixed cell", "program": "dft", "known_error": "In 25 pure metals the vacancy's energy was 0.3 eV from the measured one on average and up to 1.1 eV off; no alloy or metallic compound was checked, and of magnetic compounds only two oxides, whose O vacancies were 0.3 and 0.9 eV too high."}, "notes": ["It is in a supercell of 70 atoms that repeats every 11.4 Å.", "In the compound the chemical potential of Te is at most its element's, and wherever it is lower, the vacancy costs less by as much.", "An element's sites are numbered in the order in which the structure lists them.", "The values leave out spin–orbit coupling."], "structure": {"cell": {"a": 3.683, "b": 13.386, "c": 15.109}, "sites": [["Ni", "4a", 0, 0, 0], ["Nb", "4c", 0, 0.4891, 0.25], ["Te", "4c", 0, 0.8293, 0.25], ["Te", "8f", 0, 0.1006, 0.1441], ["Te", "8f", 0, 0.3957, 0.0743]], "relaxed_in": "r²SCAN+rVV10", "starting_structure": "a calculated one from the Materials Project"}, "values": {"formation_energy_with_its_atom_put_in_its_element_eV": 1.76, "the_same_with_no_atom_moved_eV": 1.96, "element_as": "trigonal Te (space group P3_121)", "change_of_net_moment_muB": 0.0}, "ground_state": {"method": "r²SCAN+rVV10", "program": "dft", "energy_above_hull_meV_per_atom": 0, "magnetic_order": "none"}, "notes_on_the_results": {"notes": ["Of the sites that DFT relaxed, the cheapest is Te3.", "Relaxing moves the nearest atoms: 2 Ni by 0.11 Å outwards; 1 Nb by 0.05 Å outwards.", "A learned potential (PET-OMat) gave DFT its first guesses, and found no other low minimum by pushing the atoms around this vacancy. Also relaxed: Te2, 0.02 eV higher (its largest move is Te's 0.29 Å); Te1, 0.03 eV higher (its largest move is Nb's 0.15 Å)."]}, "run_times": {"this_property": ["The learned potential PET-OMat, relaxations of a supercell with a vacancy (69 atoms, 3 defect positions): 49 s on 16 vCPUs (AMD EPYC).", "r²SCAN+rVV10 relaxation in a fixed cell, 4 runs (8 k-points, 5 steps): from 59 s to 68 s (both of those: 69 atoms) on 16 vCPUs (AMD EPYC), summing to 4.2 min.", "r²SCAN+rVV10 single point, 13 runs: from 21 s (14 atoms, 480 k-points) to 3.7 min (69 atoms, 96 k-points) on 16 vCPUs (AMD EPYC), summing to 22 min.", "r²SCAN+rVV10 single point (14 atoms, 40 k-points): 16 s on 4 vCPUs (AMD EPYC).", "Together these used 7.2 vCPU-hours.", "Its runs, timed or not, include those on the perfect crystal, but not any shared ones behind its element's energy."]}}